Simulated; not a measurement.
{"formula": "V4MoSb4", "space_group": "I4/m", "property": "magnetic ordering temperature, exchange couplings and magnons", "method": {"name": "r²SCAN linear response, with a classical Monte Carlo", "program": "The DFT code and UppASD 6.0.2"}, "notes": ["The spins are turned slightly, with all the electrons free to relax, and the energy is mapped on E = −Σ J e·e over pairs of unit vectors, so a positive J favours parallel spins.", "The model leaves out anisotropy, which can hold a collinear order against a small gain.", "The Curie–Weiss temperature is much rougher than an ordering temperature, and can have the wrong sign where couplings compete.", "A coupling's neighbours are the number of such pairs that an atom of its first site has, on average.", "The values leave out spin–orbit coupling.", "The remaining notes are on the crystal's structure and ground state.", "r²SCAN can give a metal moments that are too large, or that the real one lacks, and can choose the wrong order."], "caution": "Some of these results are doubtful; see the notes after them.", "structure": {"cell": {"a": 10.113, "c": 3.444}, "sites": [["V", "8h", 0.3166, 0.3895, 0], ["Mo", "2a", 0, 0, 0], ["Sb", "8h", 0.067, 0.287, 0]], "relaxed_in": "r²SCAN", "starting_structure": "a calculated one, made by putting other elements into a structure from the Materials Project or the Crystallography Open Database and relaxing it with the learned potential PET-OMat"}, "values": {"neel_temperature_K": null, "mean_field_temperature_K": null, "curie_weiss_temperature_K": 7.9, "model_keeps_the_order": false, "magnon_bandwidth_meV": null, "mean_spins_with_what_they_induce_μB": {"V": 1.25}, "chief_couplings": [{"pair": "V–V", "distance_Å": 3.06, "neighbours": 2, "spins": "parallel", "J_meV": 33.6}, {"pair": "V–V", "distance_Å": 3.44, "neighbours": 2, "spins": "parallel", "J_meV": -20.9}, {"pair": "V–V", "distance_Å": 3.57, "neighbours": 2, "spins": "opposed", "J_meV": -16.8}, {"pair": "V–V", "distance_Å": 4.33, "neighbours": 1, "spins": "parallel", "J_meV": -7.8}, {"pair": "V–V", "distance_Å": 5.09, "neighbours": 4, "spins": "opposed", "J_meV": -5.3}, {"pair": "V–V", "distance_Å": 5.53, "neighbours": 2, "spins": "parallel", "J_meV": 30.3}]}, "ground_state": {"method": "r²SCAN", "program": "dft", "energy_above_hull_meV_per_atom": 60, "magnetic_order": "antiferromagnetic"}, "notes_on_the_results": {"notes": ["In this calculation it is a metal. The moment on Mo (0.60 μB) counts as induced, and not as a spin. Induced moments are by Hirshfeld's partitioning.", "All of one atom's couplings add up to: V +115 meV. In such a sum each counts as positive where it favours this order. The model fades them out between 12 and 24 Å, and each sum is of the faded ones, though the chief couplings are given whole. In the model, parallel spins lie 57 meV per spin above this order, with the structure held.", "Cooled in UppASD, the model ends in a spiral or canted state, 4.5 meV per spin below this order. That gain is 7.3% of the cooled state's energy. In that state the V–V pairs at 3.06 Å that are parallel in this order have a mean cosine of 0.00, and the V–V pairs at 3.44 Å that are parallel in this order have a mean cosine of −1.00.", "In a classical Monte Carlo (UppASD) the cooled state orders at 187 K, against 482 K in mean field. Since that state isn't the collinear order that was calculated, neither of its temperatures is given as a value. Couplings from small turns may not hold so far from the calculated order, so they suggest only that turning some spins would lower it.", "The response is on a k-mesh of 256 points, with a smearing of 0.1 eV.", "A metal's distant couplings converge slowly. In our test on 142 metals of up to 16 atoms, by the force theorem, a k-mesh 1.5 times as fine, with the couplings faded out by 36 Å, changed the mean-field temperature by a median 1%. It changed those stiffnesses and magnon speeds that we would give as values by a median 3%, and one in ten by over 14%, and it reversed the order's stability against small turns in 9 of the metals."]}, "run_times": {"this_property": ["r²SCAN single point (18 atoms, 40 k-points, spin-polarised, light settings): 19 s on 4 vCPUs (AMD EPYC).", "r²SCAN single point with exchange couplings (18 atoms, 256 k-points, spin-polarised): 15 min on 16 vCPUs (Intel Xeon).", "UppASD, classical Heisenberg Monte Carlo temperature scan with the model's ground state (8 spins and 5,268 couplings per cell, supercells of some thousands of spins): 7.2 min on 4 vCPUs (AMD EPYC).", "Together these used 4.5 vCPU-hours."]}}